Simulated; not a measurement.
{"capacitor": "A film of tetragonal (P4mm) PbTiO₃ (001), 17 cation planes thick, ending in TiO₂, at the polar bulk's lattice, between SrO-ended SrRuO₃(001) electrodes, with Nb in place of all the outermost cations at the top face", "model": "It's a periodic stack at 0 K, which starts as one domain with abrupt, coherent interfaces, though the search may move their outermost anions. One slab of the electrode joins the film's top to the next image's bottom, which shorts the capacitor. The cell's area is 15.0 Å², each plane has 1 of the film's cations, and the electrodes are strained onto it. All but three planes at each face of the film move sideways as one, so in its middle the octahedra can't tilt, nor the film polarise in its plane. Each electrode is centred on the fourfold axis of a simple perovskite's cell, and the stack is held to whatever symmetry it has.", "method": "Plane-wave PAW DFT in VASP 6.6.1 at 520 eV, with 6 irreducible k-points, Gaussian smearing of 0.15 eV and no spin. For each face the learned potential PET-MAD proposed structures, from the registries that keep a simple perovskite's fourfold axis, at one orientation of the electrode. The whole stack's atoms and its third cell vector were then relaxed in r²SCAN+rVV10, with PET-MAD proposing the steps. Every other method is a single point on that structure. A barrier is the distance from the Fermi level to the film's band edge, extrapolated to its outermost cations along the straight line of the electrostatic potential at its middle's atoms, whose slope is the field. In a polar (001) fluorite that line is fitted with a tail from each face, which falls to 31% a plane, so its field is the one that the middle would have without the faces' distortions. r²SCAN+rVV10's edges are those of a crystal that repeats the film's middle, on a Γ-centred mesh and without spin–orbit coupling. Each other method's edges are those, moved by its difference from r²SCAN+rVV10 in the bulk. r²SCAN+rVV10, PBEsol, LDA and RPBE, whose gaps are too small, are each self-consistent in the whole stack, as is TASK, whose gap is wider. The values with HSE06's edges keep r²SCAN+rVV10's potential and Fermi level in the stack. HSE06's shift of the bulk's edges is calculated with the PAW file Pb_d, and everything else with Pb_d_GW. The polarisation is the Berry phase of the crystal that repeats the middle, and the displacement field adds the electrons' response to the film's field, by PBEsol's optical permittivity. A layer's offset is null where it lacks a fifth or more of the bulk's anions. A contact is a pair within 1.2 times the sum of its covalent radii, and isn't a bond where anions lie between two metals.", "known_errors": "These ideal interfaces miss our marks against measured ones, which are rough, oxidised and full of defects. Our 52 barriers with HSE06's edges are a mean of 0.6 eV (28%) off, counting three that we couldn't calculate as wholly wrong, and their changes between electrodes 0.47 eV (94%), with 71% of signs right. In GaN the Fermi level always came out too near the valence band, by up to 1.2 eV. In our own tests, HSE06 in the whole stack differed from its edges alone by a mean of 0.15 eV, and by up to 0.7 (25%). An electrode twice as thick moved two stacks' barriers by up to 0.07 eV (3%), and Quantum ESPRESSO matched VASP's PBEsol barriers to a mean of 0.01 eV (under 1%). The barriers' changes on switching also miss our mark. Eight are a mean of 0.7 eV (130%) from measured ones, which is worse than guessing no change. SrRuO₃'s screening length on BaTiO₃ is 2.1 and 3.4 times two measured ones. An electrode twice as thick moved two stacks' changes by 0.05 eV (14 and 10%). These energies have no measured values to be checked against. Faces of nearly the same energy can have very different barriers, and the search can miss a lower one. Between HfO₂, Hf₀.₅Zr₀.₅O₂ and ZrO₂ on one electrode, beyond the usual shift between those films, 30% of the barriers differed by over 0.25 eV (14% of their mean), and the worst by 2.5 eV, which can reverse the change on switching. So such a difference may come from the face that was found, and not from the film or electrode.", "numerical_checks": {"polarised_upwards": "The relaxation took 35 DFT points, and left a largest force of 0.014 eV/Å. A single point with spin ended with moments of up to 1.34 µB, on Ru, and an energy 0.598 eV a cell lower. A finer k-mesh moves PBEsol's barriers by up to 0.125 eV (7.4% of its gap), and the voltage across the film from 0.554 to 0.659 V (by 19%). Spin moves r²SCAN+rVV10's barriers by up to 0.024 eV (1.2% of its gap), and the voltage across the film from 0.591 to 0.552 V (by 7%).", "polarised_downwards": "The relaxation took 19 DFT points, and left a largest force of 0.010 eV/Å. A single point with spin ended with moments of up to 1.34 µB, on Ru, and an energy 0.592 eV a cell lower. A finer k-mesh moves PBEsol's barriers by up to 0.126 eV (7.4% of its gap), and the voltage across the film from 0.530 to 0.642 V (by 21%). Spin moves r²SCAN+rVV10's barriers by up to 0.019 eV (0.9% of its gap), and the voltage across the film from 0.556 to 0.525 V (by 6%)."}, "doubts": ["In the capacitor that it's compared with, spin moves r²SCAN+rVV10's barriers by up to 0.232 eV (11.3% of its gap), and the voltage across the film from -1.476 to -1.294 V (by 12%).", "Some of these results are doubtful; see the notes after them."], "the_film's_bulk": {"lattice": "stress-free", "atoms_in_its_cell": 5, "that_cell's_r²SCAN+rVV10_edges_A": [3.879, 3.879, 4.179], "angles_deg": [90.0, 90.0, 90.0], "gaps_eV": {"r²SCAN+rVV10": 2.04, "PBEsol": 1.7, "LDA": 1.64, "RPBE": 1.78, "TASK": 2.55, "HSE06": 2.94}, "the_polar_phase's_r²SCAN+rVV10_polarisation_across_the_film_uC_per_cm2": 91.8, "its_PBEsol_optical_permittivity": 6.77}, "the_electrodes": {"crystal": "cubic perovskite SrRuO₃", "face": "SrO-ended SrRuO₃(001)", "r²SCAN+rVV10_bulk_a_b_c_A": [3.919, 3.919, 3.919], "principal_strains_to_fit_the_film_percent": [-1.0, -1.0], "atomic_planes": 7, "atoms_in_its_first_plane": {"Sr": 1, "O": 1}}, "what_the_change_does": {"about": "These are against the same capacitor with no change. The changed face was searched afresh, so they include any change in its reconstruction or registry, which can outweigh a small change's own effect.", "without_the_change": "It stays polar, with 50% of the bulk's polarisation across its middle.", "polarised_upwards": {"outcome": "Its polarisation reversed."}, "polarised_downwards": {"outcome": "It stays polar, with 90% of the bulk's polarisation across its middle."}}, "polarised_upwards": {"outcome": "Its polarisation reversed.", "between_the_outermost_cation_planes_A": 33.05, "barriers_at_the_bottom_and_top_eV": {"r²SCAN+rVV10": {"for_electrons": [-0.29, 0.3], "for_holes": [2.3, 1.71]}, "LDA": {"for_electrons": [-0.3], "for_holes": [1.9, 1.38]}, "RPBE": {"for_electrons": [-0.3, 0.27], "for_holes": [2.04, 1.47]}, "TASK": {"for_electrons": [-0.29, 0.35], "for_holes": [2.8, 2.17]}, "PBEsol_on_a_finer_k-mesh": {"for_electrons": [-0.28, 0.38], "for_holes": [1.94, 1.28]}, "r²SCAN+rVV10_with_spin": {"for_electrons": [-0.28, 0.27], "for_holes": [2.28, 1.73]}}, "r²SCAN+rVV10_in_the_middle": {"upward_polarisation_of_its_structure_at_no_field_uC_per_cm2": -82.3, "upward_displacement_field_uC_per_cm2": -81.2, "strain_across_the_film_percent": -1.2}, "r²SCAN+rVV10_cation_planes_from_the_bottom": {"height_A": [0.0, 1.91, 4.06, 5.98, 8.14, 10.08, 12.26, 14.2, 16.39, 18.33, 20.52, 22.45, 24.64, 26.57, 28.77, 30.68, 33.05], "cations'_offset_above_their_layer's_anions_A": [-0.21, -0.33, -0.27, -0.37, -0.29, -0.4, -0.3, -0.41, -0.3, -0.41, -0.3, -0.41, -0.3, -0.41, -0.3, -0.44, -0.15], "that_offset_in_the_bulk_A": [0.34, 0.47, 0.34, 0.47, 0.34, 0.47, 0.34, 0.47, 0.34, 0.47, 0.34, 0.47, 0.34, 0.47, 0.34, 0.47, 0.34], "states_at_the_Fermi_level_per_eV_and_cation": [0.43, 0.0063, 0.51, 0.0048, 0.33, 0.0031, 0.15, 0.0015, 0.041, 0.00045, 0.0071, 0.0001, 0.00095, 4.6e-05, 0.00052, 0.0011, 0.16], "cations'_mean_Bader_charge_e": [2.26, 1.42, 2.28, 1.43, 2.29, 1.43, 2.29, 1.43, 2.3, 1.43, 2.3, 1.43, 2.29, 1.43, 2.3, 1.43, 2.85]}, "r²SCAN+rVV10_interfaces": {"bottom": {"outermost_cations_to_the_electrode's_first_plane_A": 1.94, "that_plane's_buckling_A": 0.29, "outermost_non-metals'_heights_beyond_those_cations_A": {"O": [-0.21, -0.21]}, "contacts_from_the_film_to_the_electrode": [{"pair": "Ti–O", "per_nm2": 6.6, "shortest_and_mean_A": [1.8, 1.8]}, {"pair": "O–Sr", "per_nm2": 26.6, "shortest_and_mean_A": [3.0, 3.0]}, {"pair": "Ti–Sr", "per_nm2": 26.6, "shortest_and_mean_A": [3.45, 3.45]}, {"pair": "Pb–Sr", "per_nm2": 6.6, "shortest_and_mean_A": [4.0, 4.0]}], "the_film_is_reconstructed_here": "Its atoms under the outermost cations lie up to 0.6 Å from the bulk's sites.", "Bader_charge_of_the_electrode's_nearer_half_e_per_nm2": -0.42, "outermost_non-metals'_mean_Bader_charges_e": {"O": -1.29}, "search": "Of 2 structures relaxed on PET-MAD, no other was distinct and low enough to try in DFT."}, "top": {"outermost_cations_to_the_electrode's_first_plane_A": 2.11, "that_plane's_buckling_A": 0.16, "outermost_non-metals'_heights_beyond_those_cations_A": {"O": [0.15, 0.15]}, "contacts_from_the_film_to_the_electrode": [{"pair": "Nb–O", "per_nm2": 6.6, "shortest_and_mean_A": [2.04, 2.04]}, {"pair": "O–Sr", "per_nm2": 26.6, "shortest_and_mean_A": [2.82, 2.82]}, {"pair": "Nb–Sr", "per_nm2": 26.6, "shortest_and_mean_A": [3.51, 3.51]}], "the_film_is_reconstructed_here": "Its atoms under the outermost cations lie up to 0.6 Å from the bulk's sites.", "Bader_charge_of_the_electrode's_nearer_half_e_per_nm2": 0.08, "outermost_non-metals'_mean_Bader_charges_e": {"O": -1.28}, "search": "Of 2 structures relaxed on PET-MAD, no other was distinct and low enough to try in DFT."}}, "r²SCAN+rVV10_structure": {"formula": "Ti8O36Pb8Nb1Sr4Ru3", "cell_A": [[3.879, 0.0, 0.0], [0.0, 3.879, 0.0], [0.0, 0.0, 49.005]], "atoms_x_y_z_A": "Sr 0.00 0.00 -5.94; O 1.94 1.94 -5.86; Ru 1.94 1.94 -3.89; O 0.00 1.94 -3.78; O 1.94 0.00 -3.78; Sr 0.00 0.00 -2.09; O 1.94 1.94 -1.80; Ti 1.94 1.94 0.00; O 1.94 0.00 0.21; O 0.00 1.94 0.21; Pb 0.00 0.00 1.91; O 1.94 1.94 2.24; Ti 1.94 1.94 4.06; O 1.94 0.00 4.33; O 0.00 1.94 4.33; Pb 0.00 0.00 5.98; O 1.94 1.94 6.35; Ti 1.94 1.94 8.14; O 1.94 0.00 8.44; O 0.00 1.94 8.44; Pb 0.00 0.00 10.08; O 1.94 1.94 10.47; Ti 1.94 1.94 12.26; O 1.94 0.00 12.56; O 0.00 1.94 12.56; Pb 0.00 0.00 14.20; O 1.94 1.94 14.60; Ti 1.94 1.94 16.39; O 1.94 0.00 16.69; O 0.00 1.94 16.69; Pb 0.00 0.00 18.33; O 1.94 1.94 18.73; Ti 1.94 1.94 20.52; O 1.94 0.00 20.82; O 0.00 1.94 20.82; Pb 0.00 0.00 22.45; O 1.94 1.94 22.86; Ti 1.94 1.94 24.64; O 1.94 0.00 24.95; O 0.00 1.94 24.95; Pb 0.00 0.00 26.57; O 1.94 1.94 26.98; Ti 1.94 1.94 28.77; O 1.94 0.00 29.07; O 0.00 1.94 29.07; Pb 0.00 0.00 30.68; O 1.94 1.94 31.12; Nb 1.94 1.94 33.05; O 1.94 0.00 33.20; O 0.00 1.94 33.20; O 1.94 1.94 35.08; Sr 0.00 0.00 35.24; O 0.00 1.94 37.09; O 1.94 0.00 37.09; Ru 1.94 1.94 37.10; O 1.94 1.94 39.12; Sr 0.00 0.00 39.13; Ru 1.94 1.94 41.12; O 0.00 1.94 41.13; O 1.94 0.00 41.13"}}, "polarised_downwards": {"outcome": "It stays polar, with 90% of the bulk's polarisation across its middle.", "between_the_outermost_cation_planes_A": 33.02, "barriers_at_the_bottom_and_top_eV": {"r²SCAN+rVV10": {"for_electrons": [-0.3, 0.25], "for_holes": [2.3, 1.74]}, "PBEsol": {"for_electrons": [-0.31]}, "LDA": {"for_electrons": [-0.31, 0.19], "for_holes": [1.9, 1.4]}, "RPBE": {"for_electrons": [-0.31, 0.24], "for_holes": [2.04, 1.5]}, "TASK": {"for_electrons": [-0.29, 0.3], "for_holes": [2.8, 2.21]}, "PBEsol_on_a_finer_k-mesh": {"for_electrons": [-0.3, 0.34], "for_holes": [1.95, 1.31]}, "r²SCAN+rVV10_with_spin": {"for_electrons": [-0.29, 0.24], "for_holes": [2.28, 1.76]}}, "r²SCAN+rVV10_in_the_middle": {"upward_polarisation_of_its_structure_at_no_field_uC_per_cm2": -82.2, "upward_displacement_field_uC_per_cm2": -81.2, "strain_across_the_film_percent": -1.3}, "r²SCAN+rVV10_cation_planes_from_the_bottom": {"height_A": [0.0, 1.91, 4.04, 5.96, 8.12, 10.04, 12.23, 14.16, 16.34, 18.28, 20.47, 22.41, 24.6, 26.54, 28.74, 30.66, 33.02], "cations'_offset_above_their_layer's_anions_A": [-0.2, -0.32, -0.27, -0.36, -0.29, -0.39, -0.3, -0.4, -0.3, -0.41, -0.31, -0.41, -0.31, -0.41, -0.3, -0.44, -0.15], "that_offset_in_the_bulk_A": [-0.34, -0.47, -0.34, -0.47, -0.34, -0.47, -0.34, -0.47, -0.34, -0.47, -0.34, -0.47, -0.34, -0.47, -0.34, -0.47, -0.34], "states_at_the_Fermi_level_per_eV_and_cation": [0.42, 0.0063, 0.52, 0.005, 0.35, 0.0033, 0.18, 0.0018, 0.068, 0.0007, 0.016, 0.00019, 0.0016, 5.8e-05, 0.00051, 0.001, 0.16], "cations'_mean_Bader_charge_e": [2.26, 1.42, 2.28, 1.43, 2.29, 1.43, 2.29, 1.43, 2.29, 1.43, 2.29, 1.43, 2.3, 1.43, 2.3, 1.43, 2.85]}, "r²SCAN+rVV10_interfaces": {"bottom": {"outermost_cations_to_the_electrode's_first_plane_A": 1.94, "that_plane's_buckling_A": 0.28, "outermost_non-metals'_heights_beyond_those_cations_A": {"O": [-0.2, -0.2]}, "contacts_from_the_film_to_the_electrode": [{"pair": "Ti–O", "per_nm2": 6.6, "shortest_and_mean_A": [1.8, 1.8]}, {"pair": "O–Sr", "per_nm2": 26.6, "shortest_and_mean_A": [2.99, 2.99]}, {"pair": "Ti–Sr", "per_nm2": 26.6, "shortest_and_mean_A": [3.44, 3.44]}, {"pair": "Pb–Sr", "per_nm2": 6.6, "shortest_and_mean_A": [3.99, 3.99]}], "Bader_charge_of_the_electrode's_nearer_half_e_per_nm2": -0.38, "outermost_non-metals'_mean_Bader_charges_e": {"O": -1.29}, "search": "Of 2 structures relaxed on PET-MAD, no other was distinct and low enough to try in DFT."}, "top": {"outermost_cations_to_the_electrode's_first_plane_A": 2.12, "that_plane's_buckling_A": 0.16, "outermost_non-metals'_heights_beyond_those_cations_A": {"O": [0.15, 0.15]}, "contacts_from_the_film_to_the_electrode": [{"pair": "Nb–O", "per_nm2": 6.6, "shortest_and_mean_A": [2.04, 2.04]}, {"pair": "O–Sr", "per_nm2": 26.6, "shortest_and_mean_A": [2.82, 2.82]}, {"pair": "Nb–Sr", "per_nm2": 26.6, "shortest_and_mean_A": [3.51, 3.51]}], "Bader_charge_of_the_electrode's_nearer_half_e_per_nm2": 0.09, "outermost_non-metals'_mean_Bader_charges_e": {"O": -1.28}, "search": "Of 2 structures relaxed on PET-MAD, no other was distinct and low enough to try in DFT."}}, "r²SCAN+rVV10_structure": {"formula": "Nb1O36Pb8Ti8Sr4Ru3", "cell_A": [[3.879, 0.0, 0.0], [0.0, 3.879, 0.0], [0.0, 0.0, 48.997]]}}, "notes_on_the_results": {"doubts": ["With the film polarised upwards, it didn't keep its starting state throughout. Its polarisation reversed.", "With the film polarised upwards, a finer k-mesh moves PBEsol's barriers by up to 0.125 eV (7.4% of its gap), and the voltage across the film from 0.554 to 0.659 V (by 19%).", "With the film polarised upwards, in r²SCAN+rVV10 a band edge at a face is past the Fermi level, so carriers have spilled into the film and fill its middle. ", "With the film polarised upwards, the top face's electron barrier hardly rises from PBEsol to r²SCAN+rVV10, though the gap does, so electrons in the film probably pin it, and its value with HSE06's edges may be too high.", "With the film polarised downwards, a finer k-mesh moves PBEsol's barriers by up to 0.126 eV (7.4% of its gap), and the voltage across the film from 0.530 to 0.642 V (by 21%).", "With the film polarised downwards, in r²SCAN+rVV10 a band edge at a face is past the Fermi level, so carriers have spilled into the film and fill its middle. ", "With the film polarised downwards, the top face's electron barrier hardly rises from PBEsol to r²SCAN+rVV10, though the gap does, so electrons in the film probably pin it, and its value with HSE06's edges may be too high.", "In the capacitor that it's compared with, in r²SCAN+rVV10 a band edge at a face is within 0.3 eV of the Fermi level or past it, so carriers may spill into the film and screen it more than they would with the true gap."]}, "run_times": ["r²SCAN+rVV10 relaxation of the film's bulk crystal in VASP (5 atoms): 538 s on 32 vCPUs (AMD EPYC).", "r²SCAN+rVV10, PBEsol, LDA, RPBE, TASK band edges of the film's bulk crystal in VASP (5 atoms): 48 s on 32 vCPUs (AMD EPYC).", "r²SCAN+rVV10, HSE06 band edges of the film's bulk crystal in VASP (5 atoms): 689 s on 32 vCPUs (AMD EPYC).", "r²SCAN+rVV10 Berry phases and PBEsol optical permittivity of the film's bulk crystal in VASP (5 atoms): 880 s on 32 vCPUs (AMD EPYC).", "r²SCAN+rVV10 relaxation of an electrode's bulk crystal in VASP (5 atoms): 482 s on 16 vCPUs (AMD EPYC).", "search for an interface's structure with the learned potential PET-MAD, 4 runs (35 atoms): 27 to 52 s each on 8 vCPUs (AMD EPYC, Intel Xeon).", "first relaxation of a capacitor with the learned potential PET-MAD, 3 runs (60 atoms): 18 to 23 s each on 8 vCPUs (AMD EPYC, Intel Xeon).", "r²SCAN+rVV10 relaxation of a capacitor in VASP, with steps from PET-MAD, 9 runs (60 atoms): 858 to 3,175 s each on 32 vCPUs (AMD EPYC, Intel Xeon).", "r²SCAN+rVV10 single point of a capacitor in VASP, with Bader charges by critic2, 7 runs (60 atoms): 315 to 602 s each on 32 vCPUs (AMD EPYC, Intel Xeon).", "PBEsol, LDA, RPBE single points of a capacitor in VASP, 3 runs (60 atoms): 353 to 470 s each on 32 vCPUs (AMD EPYC, Intel Xeon).", "PBEsol single point of a capacitor in VASP, 3 runs (60 atoms): 345 to 489 s each on 32 vCPUs (AMD EPYC).", "r²SCAN+rVV10 single point of a capacitor with spin in VASP, 3 runs (60 atoms): 964 to 1,448 s each on 32 vCPUs (AMD EPYC, Intel Xeon).", "TASK single point of a capacitor in VASP, 3 runs (60 atoms): 376 to 422 s each on 32 vCPUs (AMD EPYC, Intel Xeon).", "r²SCAN+rVV10 band edges and Berry phase of a crystal that repeats the film's middle in VASP, 3 runs (5 atoms): 93 to 124 s each on 32 vCPUs (AMD EPYC)."]}